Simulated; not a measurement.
{"step": "Ir(EtCp)(chd)* + O* → Ir(EtCp)* + cyclo[CH(O)CHCH2CH2CHCH]*", "covered_by": "O*, 8 in the cell, or 5.0 a nm²", "abbreviations": {"EtCp": "ethylcyclopentadienyl, C7H9", "chd": "1,3-cyclohexadiene, C6H8"}, "face": "Ir(111)", "about": "Part of a network of reactions for the thermal atomic layer deposition of Ir on itself. The slab was cut from the crystal at rev-vdW-DF2's lattice (a = 3.859 Å), and is 11.1 Å thick, with its lowest 67% of atoms held. In rev-vdW-DF2's tests of this slab with Cl, CO and an adatom, a finer k-mesh than the energies' moved an energy of adsorption by up to 0.02 eV (1.0%), a wider cell (where the site was the same) by 0.05 eV (2.3%), and more held layers by 0.06 eV (2.9%), where the percentages are of those energies' mean size.", "method": "Plane-wave PAW DFT in our DFT code. rev-vdW-DF2 made the structures and vibrations, from starts that learned potentials proposed, and r²SCAN+rVV10, optB88-vdW and RPBE are single points on those structures. optB88-vdW is close kin to rev-vdW-DF2, so their agreement shows little. RPBE has no dispersion, so it binds large fragments too weakly, to the slab and to each other. A star marks what is adsorbed. Energies are electronic, with no zero-point energy unless they say so. PET-MAD ran with D3 dispersion. The slab is Ir150, with its lowest 100 atoms held, in a cell of 1.61 nm² by 32.5 Å, with a dipole correction. Its k-mesh is 2×2 shifted for structures and 3×3 shifted for energies, which are extrapolated from a Gaussian smearing of 0.2 eV. Each energy had a search for lower electronic states. rev-vdW-DF2's also tested for a magnet, and the other methods have spin only where it found one. In a bond or a structure the slab's atoms are marked (s) and the layer's (l), and z is from the slab's highest atom under the layer alone. Atoms count as bonded within 1.22 times the sum of their covalent radii plus 0.1 Å, and hollows of different stacking aren't told apart. Wavenumbers are with the slab held still, so by the reduced mass the stretch of a bond to one of its atoms is too low, by up to about half where that atom is much the lighter. The layer is held still too, so the stretch of a heavy atom's bond to one of its light atoms can be several times too low. The layer's copies are spectators, and whatever the equation names is added to them. Every structure has that same count, which stay whole on the slab but are arranged anew, and its energy is taken against the layer alone, as its own search arranged it, which needn't be the lowest way. What is added can squeeze the spectators into the rest of a small cell, which can cost more than on a wide face at this coverage. Only a metal atom that is added, bare or in a complex, may bond to spectators, and not if one of its ligands is their like. Any other bond to one counts as another species, and so as another step. Whether such a layer would form, or last at a process's temperature, isn't tested here. Each reactant and product is at its lowest found, in a cell of its own with the whole layer. But Ir(EtCp)(chd)* was sought by landing the free molecule, so a lower form may lie behind a barrier. A path may pass through such a form, and the values still count from the given one.", "the_layer_alone_in_rev-vdW-DF2": {"copies_by_their_bonds": {"O to 3 Ir": 8}}, "search": "The learned potential PET-MAD began 64 scans, and refined the lowest. DFT tried 2 of its lowest paths, and a lower one may exist. Moves between sites, of the spectators too, are taken to be faster than the step.", "known_errors": ["Against 15 barriers of small molecules on Ru, Rh, Ir and NiAl, derived from measurements (three are those of functionals that match molecular beams, one of them RPBE), the mean absolute error was 0.41 eV (46% of the mean size) in rev-vdW-DF2, 0.50 (55%) in r²SCAN+rVV10, 0.35 (39%) in optB88-vdW and 0.16 (18%) in RPBE. On average rev-vdW-DF2 put the 7 from the gas 0.56 eV (77%) too low, the 5 splittings on the surface 0.29 eV (31%) too low and the 3 recombinations 0.28 eV (22%) too high. In rev-vdW-DF2, 29 differences between them of over 0.2 eV (0.87 on average) were 58% off, and 86% had the right sign. So rev-vdW-DF2 missed our pass mark (0.2 eV and 25%, with differences under 50% off and 85% right in sign). RPBE met it. Trends between faces are barely tested. No measured case had a halogen, a precursor or a large ligand, or was on Mo or a silicide.", "In all 26 whole reactions that were checked against tabulated enthalpies (of metal halides, carbonyls and RuO₄), all four methods put the way from the gaseous precursor to the film too far uphill, by a mean 1.6 to 1.9 eV a molecule (47% to 57% of the mean size). Their spread doesn't show this error, and how it's shared among the steps is unknown.", "That check is of clean faces. Among spectators only two values were checked, water's binding among O on Ru and CO's barrier to burning among O on Rh (with 0.44 of a layer, against the measured 0.5), and the mean absolute error was 0.18 eV (20% of the mean size) in rev-vdW-DF2, 0.33 (37%) in r²SCAN+rVV10, 0.18 (21%) in optB88-vdW and 0.27 (30%) in RPBE. These are too few for a pass.", "A lower arrangement may exist. A fragment that is no step's reactant has seldom had such a start.", "Of 161 random states and tops on covered faces, a search twice as long from another seed found one lower by over 0.1 eV for 29 (18%), by 1.12 eV at most, and only a higher one for 25. It found one for 1 of the 2 that had none.", "In 14 random cases with no spin in the narrower cells, VASP's r²SCAN+rVV10 gave the saddles' heights over their two ends within 0.008 eV of this program's on average (1.0% of their mean size), and 0.04 eV at worst."], "outcome": "On the lowest proposed path DFT couldn't converge this step's saddle, so the barrier is only an estimate, which may be too high or too low. The top is no stationary point: DFT relaxed it with its reacting coordinates held where PET-MAD's path was highest, and with springs on any other bond within the adsorbate that was about to part. Its distances from the slab were held too, as a first relaxation slid away from that point or was otherwise unsound. ", "in_rev-vdW-DF2": {"apart": {"Ir(EtCp)(chd)*": "C to 1 Ir", "O*": "O to 3 Ir"}, "at_the_top": {"bonds_to_the_slab_Å": {"Ir1–Ir(s)": [3.02], "O32–Ir(s)": [2.03, 2.07, 2.17]}, "own_bonds_Å": {"C2–C6": 1.54, "Ir1–C9": 2.24, "C6–C9": 1.49, "Ir1–C10": 2.32, "C9–C10": 1.43, "Ir1–C12": 2.23, "C10–C12": 1.42, "Ir1–C14": 2.12, "C12–C14": 1.44, "Ir1–C16": 2.13, "C9–C16": 1.45, "C14–C16": 1.45, "Ir1–C20": 2.1, "C18–C20": 1.47, "Ir1–C22": 2.17, "C20–C22": 1.42, "C22–C24": 1.52, "C24–C27": 1.54, "C18–C30": 1.34, "C27–C30": 1.5}, "bader_charge_e": -0.05, "bader_charges_e": {"Ir1": 0.54, "C2": 0.03, "C6": 0.07, "C9": -0.04, "C10": -0.09, "C12": -0.07, "C14": -0.07, "C16": -0.08, "C18": -0.06, "C20": -0.12, "C22": -0.08, "C24": 0.05, "C27": 0.05, "C30": -0.02, "O32": -0.8}, "work_function_eV": {"the_layer_alone": 6.11, "with_it": 4.16}, "wavenumbers_cm-1": "84i 14i 28 44 49 53 67 90 99 104 127 147 171 203 206 237 280 290 315 337 350 386 410 431 475 521 536 537 558 573 632 648 748 771 803 809 814 834 848 859 874 887 889 897 900 931 957 981 995 1005 1019 1029 1038 1039 1050 1124 1154 1173 1190 1214 1232 1244 1284 1287 1301 1328 1336 1343 1364 1370 1383 1411 1424 1426 1436 1440 1441 1457 1605 2815 2830 2878 2911 2928 2944 2949 2954 2977 3015 3025 3025 3069 3087 3121 3143 3153", "to_the_nearest_spectators_Å": ["H11–O(l) 2.64", "O32–O(l) 2.80", "H4–O(l) 2.95"]}}, "notes": ["Some of the clean face's values are from a cell of another width.", "The clean face's top is no saddle.", "The two faces' tops are bound in unlike ways, so their difference includes a change of path."], "doubts": ["Some of these results are doubtful; see the notes after them."], "notes_on_the_results": {"doubts": ["In rev-vdW-DF2 1 of 5 starts of Ir(EtCp)(chd)* didn't stay as they were. The lowest of those became IrH(cyclo[CCHCH2CH2CHCH])(EtCp)*, 0.15 eV below the given state, which may be short-lived."]}, "run_times": ["a search for a fragment's layers with the learned potential PET-MAD (179 atoms): 2,130 s on 16 vCPUs (AMD EPYC).", "anneals by molecular dynamics, and relaxations with a learned potential, and not DFT (158 atoms): 141 s on one shared H100.", "relaxations with a learned potential, and not DFT (158 atoms): 1 s on one shared H100.", "rev-vdW-DF2 relaxation of a slab in our DFT code, 4 runs (158 atoms): 162 to 243 s each on 16 vCPUs (AMD EPYC).", "a run of our DFT code that needed more memory, 3 runs (158 to 190 atoms): 204 to 386 s each on 16 vCPUs (AMD EPYC, Intel Xeon).", "rev-vdW-DF2 single point on a slab in our DFT code, with a search for lower electronic states, 2 runs (158 atoms): 683 to 793 s each on 32 vCPUs (AMD EPYC).", "a search for a fragment's poses with the learned potential PET-MAD (181 atoms): 1,815 s on 16 vCPUs (AMD EPYC).", "a search for a step's saddles with the learned potential PET-MAD, 2 runs (182 to 190 atoms): 10,118 to 13,394 s each on 16 vCPUs (AMD EPYC).", "a search for a fragment's poses among spectators with the learned potential PET-MAD (189 atoms): 1,048 s on 16 vCPUs (AMD EPYC).", "rev-vdW-DF2 search for a saddle and its ends in our DFT code, with the learned potential PET-MAD choosing the steps, 2 runs (190 atoms): 5,353 to 27,658 s each on 16 vCPUs (AMD EPYC, Intel Xeon).", "r²SCAN+rVV10 single point on a slab in our DFT code, with a search for lower electronic states, 2 runs (158 to 190 atoms): 733 to 1,112 s each on 16 vCPUs (AMD EPYC).", "optB88-vdW single point on a slab in our DFT code, with a search for lower electronic states, 2 runs (158 to 190 atoms): 217 to 293 s each on 16 vCPUs (AMD EPYC).", "RPBE single point on a slab in our DFT code, with a search for lower electronic states, 2 runs (158 to 190 atoms): 166 to 245 s each on 16 vCPUs (AMD EPYC).", "rev-vdW-DF2 single point on a slab in our DFT code, with a search for lower electronic states (158 atoms): 92 s on 16 vCPUs (AMD EPYC).", "rev-vdW-DF2 relaxation of a held top in our DFT code, with the learned potential PET-MAD choosing the steps (190 atoms): 470 s on 16 vCPUs (Intel Xeon).", "a run of our DFT code that needed more memory (190 atoms): 846 s on 32 vCPUs (AMD EPYC).", "rev-vdW-DF2 single point on a slab in our DFT code, with a search for lower electronic states (190 atoms): 686 s on 60 vCPUs (AMD EPYC).", "rev-vdW-DF2 force constants of an adsorbate by finite differences in our DFT code, 6 runs (190 atoms): 2,304 to 4,422 s each on 16 vCPUs (AMD EPYC, Intel Xeon)."]}